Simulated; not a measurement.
{"material": "amorphous Hf₄₄Y₃₆Ta₂₀ oxide", "family": "amorphous high-κ oxides", "design": {"base": "Hf", "second": "Y", "second_percent": 36, "third": "Ta", "third_percent": 20, "fourth": null, "fourth_percent": 0, "nitrogen": 0}, "nominal_atomic_percent": {"Hf": 15.07, "O": 65.75, "Ta": 6.85, "Y": 12.33}, "method": "One cell of this glass, which learned potentials quenched from the melt and DFT then relaxed. One cell's values scatter about the glass's. Springs kept the hot anions from pairing. So fast a quench leaves more disorder than a real glass has, and the composition may really crystallise or unmix. VASP then calculated the cells in r²SCAN+rVV10 at one k-point, without spin. A cell counts as relaxed if no force is over 0.15 eV/Å. A learned potential proposes how the ions follow a strain or a field, and directions in which it slides are pinned. That can leave one cell's modulus a fifth too high. The moduli are Voigt's averages, an upper bound. Neighbours are counted within 1.32 times the cation's usual distance to its three nearest anions, and their means are over the cations. The mean bond length averages each kind of bond's median. The formation energy is from the elements' crystals and molecules, whose runs had their own cutoff and k-meshes, with no correction. The electrons' responses are plain r²SCAN's. The spectrum is of independent electrons on a finer mesh, with the empty bands raised by HSE06's shift. Tauc's line is fitted where α is 30,000 to 200,000 per cm, and no gap is given where it ends well below the cells' lowest transitions. The index is at 633 nm, from ε∞ in a finite field, with that spectrum's dispersion.", "check_against_measurements": {"summary": "Against measurements on dense films and bulk glasses of oxides and oxynitrides, this method's mean error, and its root-mean-square error in a change, were: density 1% low and 5% (45 cases); Young's modulus 18% low and 21% (29 cases); index 1% high and 3% (34 cases); dielectric constant κ 3% low and 37% (76 cases); Tauc gap 13% low and 23% (31 cases, and 1 with no value). Over amorphous materials of all sorts, they were 1% high and 2% for 50 bond lengths, and 1% high and 13% for 53 coordination numbers. No formation energy or thermal conductivity was compared.", "properties": {"density": {"bar": "met", "least_change_taken_as_resolved": "12%"}, "Young's modulus": {"bar": "missed, with an error in a change of 21% (23% among films), against a bar of 11% and 64% for predicting no change", "least_change_taken_as_resolved": "26%"}, "refractive index": {"bar": "missed, with an error in a change of 4.1% among films, against a bar of 3.5% and 19% for predicting no change", "least_change_taken_as_resolved": "7%"}, "dielectric constant κ": {"bar": "missed, with an error in a change of 37% (45% among films), against a bar of 15% and 90% for predicting no change", "least_change_taken_as_resolved": "57%"}, "Tauc gap": {"bar": "missed, with an error in a change of 23%, against a bar of 9% and 39% for predicting no change", "least_change_taken_as_resolved": "26%"}, "mean bond length": {"bar": "missed, with an error in a change of 2.7% among films, against a bar of 2% and 22% for predicting no change", "least_change_taken_as_resolved": "4%"}, "mean coordination number": {"bar": "missed, with an error in a change of 13% (15% among films), against a bar of 10% and 69% for predicting no change", "least_change_taken_as_resolved": "17%"}}}, "atoms_in_the_cell": {"Hf": 15, "O": 67, "Ta": 7, "Y": 13}, "density_g_per_cm3": 7.62, "youngs_modulus_gpa": 132.739, "mean_coordination": 6.457, "mean_bond_length_angstrom": 2.161, "formation_energy_ev_per_atom": -3.654, "bulk_modulus_gpa": 122.214, "shear_modulus_gpa": 50.319, "failures": [], "structure_from_the_learned_potential": {"cubic_cell_side_angstrom": 11.06, "positions_angstrom": {"Hf": [[10.472, 0.146, 1.238], [6.027, 10.59, 9.446], [10.789, 6.003, 0.596], [3.108, 9.663, 7.682], [8.678, 7.307, 5.531], [2.615, 11.026, 0.047], [6.026, 7.835, 7.928], [4.715, 2.256, 0.729], [0.339, 2.879, 0.024], [0.063, 1.936, 4.055], [8.65, 10.9, 4.072], [2.786, 10.595, 3.263], [0.786, 3.7, 7.259], [10.986, 8.701, 3.234], [8.744, 5.722, 8.489]], "O": [[2.565, 2.202, 0.307], [5.17, 10.683, 7.388], [7.451, 2.715, 6.746], [1.478, 10.844, 1.694], [1.22, 5.349, 6.107], [2.12, 2.205, 6.657], [10.203, 9.226, 1.379], [9.651, 7.214, 7.319], [7.159, 10.288, 11.011], [3.424, 9.078, 0.672], [2.441, 0.479, 8.617], [0.491, 3.928, 3.692], [4.436, 9.323, 3.276], [7.722, 0.076, 5.923], [5.366, 0.988, 5.067], [7.414, 4.234, 9.118], [4.873, 3.408, 10.133], [2.117, 1.474, 3.935], [4.578, 8.895, 9.183], [5.045, 6.055, 8.292], [10.27, 1.057, 8.009], [1.339, 7.114, 10.766], [2.493, 5.736, 3.498], [9.472, 1.723, 10.973], [4.042, 6.549, 0.171], [3.806, 3.229, 4.439], [1.212, 4.552, 0.848], [6.476, 1.703, 1.324], [8.644, 0.381, 2.088], [6.892, 3.85, 3.972], [6.498, 8.044, 1.21], [10.277, 9.612, 9.408], [0.069, 6.725, 2.523], [0.033, 2.077, 1.953], [0.894, 2.992, 9.181], [7.261, 9.222, 8.682], [7.765, 6.763, 3.808], [6.966, 10.025, 3.614], [4.522, 0.575, 10.417], [0.461, 7.61, 4.935], [9.848, 4.224, 0.234], [9.808, 5.617, 4.841], [5.327, 6.23, 2.962], [2.693, 4.43, 7.952], [7.706, 5.573, 6.672], [10.773, 10.924, 3.61], [9.999, 6.663, 9.843], [9.896, 4.158, 7.887], [2.487, 7.581, 8.321], [0.626, 0.616, 10.576], [1.988, 9.523, 9.753], [3.998, 0.517, 1.89], [7.251, 6.864, 9.447], [9.332, 8.979, 4.489], [7.018, 4.872, 1.232], [1.92, 8.799, 3.19], [1.052, 9.724, 7.335], [3.181, 10.752, 5.455], [6.939, 1.125, 8.663], [10.735, 2.729, 5.838], [9.044, 2.046, 3.956], [4.464, 3.772, 2.066], [4.717, 2.367, 7.086], [4.926, 5.236, 5.571], [8.912, 6.851, 1.118], [6.917, 8.152, 6.152], [4.252, 8.276, 6.572]], "Ta": [[6.406, 1.106, 6.731], [7.292, 6.583, 2.053], [5.212, 4.533, 3.813], [3.02, 7.831, 10.294], [0.406, 10.962, 8.722], [3.495, 1.694, 5.516], [0.628, 5.853, 4.3]], "Y": [[8.752, 2.393, 8.948], [8.443, 8.54, 10.585], [6.02, 10.395, 1.781], [5.821, 5.353, 10.447], [0.269, 7.879, 8.561], [3.576, 7.45, 2.376], [5.953, 4.295, 7.325], [8.788, 3.806, 5.4], [3.238, 6.143, 6.769], [2.297, 3.605, 2.495], [5.48, 9.612, 5.176], [8.34, 2.653, 1.701], [3.174, 2.568, 8.934]]}}, "structure_relaxed_by_dft": {"cubic_cell_side_angstrom": 11.038, "positions_angstrom": {"Hf": [[10.472, 0.161, 1.179], [6.044, 10.541, 9.43], [10.808, 5.997, 0.593], [3.154, 9.666, 7.592], [8.818, 7.296, 5.455], [2.622, 11.002, 0.092], [6.089, 7.804, 7.864], [4.728, 2.241, 0.736], [0.362, 2.884, 0.012], [0.04, 1.912, 4.031], [8.561, 10.931, 3.967], [2.736, 10.529, 3.332], [0.798, 3.735, 7.23], [10.891, 8.731, 3.197], [8.734, 5.72, 8.471]], "O": [[2.583, 2.187, 0.292], [5.189, 10.648, 7.374], [7.436, 2.702, 6.778], [1.447, 10.686, 1.713], [1.166, 5.453, 6.103], [2.115, 2.198, 6.718], [10.118, 9.221, 1.343], [9.647, 7.203, 7.326], [7.156, 10.248, 11.014], [3.516, 9.073, 0.691], [2.521, 0.446, 8.646], [0.499, 3.934, 3.686], [4.368, 9.251, 3.308], [7.642, 0.083, 5.825], [5.295, 0.992, 5.063], [7.406, 4.225, 9.11], [4.883, 3.382, 10.115], [2.09, 1.435, 3.99], [4.602, 8.879, 9.138], [5.041, 6.051, 8.279], [10.276, 1.059, 8.005], [1.369, 7.093, 10.722], [2.486, 5.729, 3.574], [9.505, 1.749, 10.924], [4.033, 6.541, 0.167], [3.741, 3.247, 4.454], [1.25, 4.545, 0.849], [6.469, 1.686, 1.339], [8.708, 0.482, 2.029], [6.85, 3.835, 3.998], [6.485, 7.974, 1.163], [10.284, 9.614, 9.421], [0.172, 6.741, 2.486], [0.158, 2.056, 1.944], [0.914, 3.042, 9.151], [7.287, 9.189, 8.668], [7.711, 6.768, 3.827], [6.857, 10.142, 3.452], [4.577, 0.477, 10.521], [0.008, 7.564, 4.923], [9.846, 4.226, 0.279], [9.731, 5.5, 4.712], [5.287, 6.21, 2.927], [2.702, 4.446, 7.893], [7.697, 5.587, 6.665], [10.742, 10.902, 3.622], [9.994, 6.645, 9.839], [9.876, 4.149, 7.842], [2.511, 7.612, 8.277], [0.674, 0.658, 10.556], [1.961, 9.502, 9.814], [3.9, 0.538, 1.954], [7.251, 6.841, 9.434], [9.163, 9.022, 4.315], [7.013, 4.825, 1.239], [1.864, 8.727, 3.375], [1.081, 9.71, 7.332], [3.155, 10.706, 5.536], [6.937, 1.104, 8.649], [10.754, 2.732, 5.811], [9.025, 2.077, 3.932], [4.442, 3.743, 2.076], [4.713, 2.371, 7.075], [4.917, 5.241, 5.566], [8.926, 6.803, 1.171], [7.018, 8.175, 6.123], [4.32, 8.254, 6.533]], "Ta": [[6.366, 1.107, 6.723], [7.275, 6.544, 2.066], [5.174, 4.525, 3.812], [3.057, 7.85, 10.24], [0.445, 10.937, 8.714], [3.465, 1.7, 5.525], [0.586, 5.821, 4.256]], "Y": [[8.732, 2.387, 8.922], [8.434, 8.508, 10.614], [5.781, 10.253, 1.658], [5.81, 5.353, 10.425], [0.289, 7.861, 8.56], [3.495, 7.398, 2.38], [5.953, 4.308, 7.311], [8.763, 3.756, 5.432], [3.248, 6.162, 6.728], [2.287, 3.53, 2.481], [5.574, 9.578, 5.136], [8.314, 2.69, 1.677], [3.165, 2.59, 8.916]]}}, "run_times": ["melt and quench on the learned potential PET-MAD-S 1.6 (with VASP's single points, to correct its pressure), 6 runs (96 to 102 atoms): 8,021 to 13,708 s each on 4 vCPUs (AMD EPYC).", "r²SCAN+rVV10 relaxation in VASP, 6 runs (96 to 102 atoms): 534 to 3,832 s each on 16 vCPUs (AMD EPYC).", "r²SCAN response to a field in VASP, 4 runs (96 to 102 atoms): 1,324 to 2,519 s each on 16 vCPUs (AMD EPYC, Intel Xeon).", "r²SCAN+rVV10 force constants in VASP, 4 runs (96 to 102 atoms): 577 to 818 s each on 16 vCPUs (AMD EPYC).", "r²SCAN+rVV10 elastic constants in VASP, 6 runs (96 to 102 atoms): 973 to 1,851 s each on 16 vCPUs (AMD EPYC).", "HSE06 levels in VASP, 4 runs (96 to 102 atoms): 271 to 591 s each on 16 vCPUs (AMD EPYC, Intel Xeon).", "r²SCAN optical spectrum in VASP, 4 runs (96 to 102 atoms): 630 to 1,066 s each on 16 vCPUs (AMD EPYC)."]}